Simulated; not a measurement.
{"material": "amorphous Y₀.₇Ti₀.₃O₁.₄₁N₀.₁₆ on GaN", "family": "amorphous insulators on GaN and silicon carbide", "design": {"channel": "GaN", "host": "Y", "guest": "Ti", "share": 0.3, "nitrogen": 0.1}, "what": "one periodic stack of amorphous Y₀.₇Ti₀.₃O₁.₄₁N₀.₁₆ and GaN(0001), with two interfaces", "formula": "Ga120Ti12Y29H18N127O66", "method": "Quenched from the melt with the learned potential PET-MAD, and partly relaxed in r²SCAN with the channel's inner planes held. The barriers use this stack's line-up, HSE06 edges for the channel, and dielectric-dependent PBE0 edges for the vibrating glass. The channel is two mirrored halves, whose backs are capped with hydrogen and face each other across a gap.", "check_against_measurements": {"summary": "Barriers for holes were compared with 18 photoemission values from three groups, mostly of simple oxides on GaN. A change of insulator within one group's values was 0.63 eV off, against 1.03 eV for predicting no change, but among the metal oxides alone it was hardly better than predicting no change. Barriers for electrons failed the same check (1.6 eV off, no better than no change), and oxynitrides, the interface's own dipole and the other properties are unchecked.", "properties": {"barrier for holes": {"bar": "missed, with an error in a change of 0.63 eV, where 0.5 was allowed and predicting no change gives 1.03", "least_change_taken_as_resolved": "0.65 eV"}}, "failed": {"barrier for electrons": "an error in a change of 1.63 eV, against a bar of 0.50 and 1.60 for predicting no change"}}, "known_limit": "Against 12 measured cases on GaN and SiC, ten of this method's conduction edges were within about 0.8 eV, as often high as low. MgO's was about 3 eV too low, and that of an oxide of Al and Ti 1.5 eV too high. So a change in the barrier for electrons between insulators was no better than predicting none.", "caveats": ["By our own rule, a cell is partly crystallised if its cations' strongest Bragg peak is over half a perfect crystal's. Glassy ones have 0.15 to 0.4 of it, and some lie between.", "The hybrid's gaps of these glasses can miss those of real films by about 2 eV either way. Silica's is 9.9 eV against a measured 8.9 (Afanas'ev and Stesmans, 2000), and MgO's barriers on GaN are 2.3 eV for holes and 0.1 for electrons, against a measured 1.2 and 2.8 (Supardan and colleagues, 2019)."], "quench_ps": 13.8, "partly_crystallised": false, "strongest_bragg_peak_of_the_cations": 0.199, "barriers_ev": {"electrons": 0.921, "holes": 0.78}, "r2scan_gap_at_one_k_point_ev": 2.295, "largest_force_left_ev_angstrom": 0.093, "structure_from_learned_potential": {"lattice_angstrom": [[9.567, 5.524, 0.0], [-9.567, 5.524, 0.0], [0.0, 0.0, 46.113]], "sites_fractional": [["Ga", 0.0011, 0.4962, 0.6081], ["Ga", 0.1617, 0.8331, 0.617], ["Ga", 0.0054, 0.0077, 0.6064], ["Ga", 0.1704, 0.3345, 0.6096], ["Ga", 0.3335, 0.6669, 0.607], ["Ga", 0.3358, 0.1662, 0.609], ["Ga", 0.5027, 0.5016, 0.607], ["Ga", 0.6725, 0.8332, 0.6105], ["Ga", 0.5005, 0.999, 0.6108], ["Ga", 0.6674, 0.333, 0.6076], ["Ga", 0.8336, 0.6602, 0.6045], ["Ga", 0.833, 0.166, 0.6084], ["N", 0.1662, 0.6706, 0.5965], ["N", 0.33, 0.9932, 0.597], ["N", 0.1721, 0.1712, 0.5937], ["N", 0.334, 0.5007, 0.5941], ["N", 0.5047, 0.8343, 0.5962], ["N", 0.5007, 0.3332, 0.5939], ["N", 0.6689, 0.6686, 0.5935], ["N", 0.8343, 0.0, 0.5943], ["N", 0.6641, 0.1643, 0.5951], ["N", 0.835, 0.4939, 0.5929], ["N", 0.0031, 0.8352, 0.5961], ["N", 0.0031, 0.3306, 0.5945], ["Ga", 0.1662, 0.6685, 0.5533], ["Ga", 0.3321, 0.9978, 0.5539], ["Ga", 0.168, 0.1681, 0.5519], ["Ga", 0.3328, 0.4995, 0.5519], ["Ga", 0.5015, 0.8342, 0.5529], ["Ga", 0.4998, 0.3329, 0.552], ["Ga", 0.6665, 0.6676, 0.5517], ["Ga", 0.833, 0.9997, 0.5522], ["Ga", 0.6659, 0.1659, 0.5525], ["Ga", 0.8334, 0.4982, 0.5512], ["Ga", 0.0024, 0.8343, 0.5529], ["Ga", 0.0007, 0.3328, 0.5524], ["N", 0.0, 0.5, 0.5382], ["N", 0.1667, 0.8333, 0.5382], ["N", 0.0, 0.0, 0.5382], ["N", 0.1667, 0.3333, 0.5382], ["N", 0.3333, 0.6667, 0.5382], ["N", 0.3333, 0.1667, 0.5382], ["N", 0.5, 0.5, 0.5382], ["N", 0.6667, 0.8333, 0.5382], ["N", 0.5, 0.0, 0.5382], ["N", 0.6667, 0.3333, 0.5382], ["N", 0.8333, 0.6667, 0.5382], ["N", 0.8333, 0.1667, 0.5382], ["Ga", 0.0, 0.5, 0.4958], ["Ga", 0.1667, 0.8333, 0.4958], ["Ga", 0.0, 0.0, 0.4958], ["Ga", 0.1667, 0.3333, 0.4958], ["Ga", 0.3333, 0.6667, 0.4958], ["Ga", 0.3333, 0.1667, 0.4958], ["Ga", 0.5, 0.5, 0.4958], ["Ga", 0.6667, 0.8333, 0.4958], ["Ga", 0.5, 0.0, 0.4958], ["Ga", 0.6667, 0.3333, 0.4958], ["Ga", 0.8333, 0.6667, 0.4958], ["Ga", 0.8333, 0.1667, 0.4958], ["N", 0.1667, 0.6667, 0.4819], ["N", 0.3333, 1.0, 0.4819], ["N", 0.1667, 0.1667, 0.4819], ["N", 0.3333, 0.5, 0.4819], ["N", 0.5, 0.8333, 0.4819], ["N", 0.5, 0.3333, 0.4819], ["N", 0.6667, 0.6667, 0.4819], ["N", 0.8333, 1.0, 0.4819], ["N", 0.6667, 0.1667, 0.4819], ["N", 0.8333, 0.5, 0.4819], ["N", 0.0, 0.8333, 0.4819], ["N", 1.0, 0.3333, 0.4819], ["Ga", 0.1667, 0.6667, 0.4395], ["Ga", 0.3333, 1.0, 0.4395], ["Ga", 0.1667, 0.1667, 0.4395], ["Ga", 0.3333, 0.5, 0.4395], ["Ga", 0.5, 0.8333, 0.4395], ["Ga", 0.5, 0.3333, 0.4395], ["Ga", 0.6667, 0.6667, 0.4395], ["Ga", 0.8333, 1.0, 0.4395], ["Ga", 0.6667, 0.1667, 0.4395], ["Ga", 0.8333, 0.5, 0.4395], ["Ga", 0.0, 0.8333, 0.4395], ["Ga", 1.0, 0.3333, 0.4395], ["N", 0.0, 0.5, 0.4256], ["N", 0.1667, 0.8333, 0.4256], ["N", 0.0, 0.0, 0.4256], ["N", 0.1667, 0.3333, 0.4256], ["N", 0.3333, 0.6667, 0.4256], ["N", 0.3333, 0.1667, 0.4256], ["N", 0.5, 0.5, 0.4256], ["N", 0.6667, 0.8333, 0.4256], ["N", 0.5, 0.0, 0.4256], ["N", 0.6667, 0.3333, 0.4256], ["N", 0.8333, 0.6667, 0.4256], ["N", 0.8333, 0.1667, 0.4256], ["Ga", 0.0, 0.5, 0.3832], ["Ga", 0.1667, 0.8333, 0.3832], ["Ga", 0.0, 0.0, 0.3832], ["Ga", 0.1667, 0.3333, 0.3832], ["Ga", 0.3333, 0.6667, 0.3832], ["Ga", 0.3333, 0.1667, 0.3832], ["Ga", 0.5, 0.5, 0.3832], ["Ga", 0.6667, 0.8333, 0.3832], ["Ga", 0.5, 0.0, 0.3832], ["Ga", 0.6667, 0.3333, 0.3832], ["Ga", 0.8333, 0.6667, 0.3832], ["Ga", 0.8333, 0.1667, 0.3832], ["N", 0.1667, 0.6667, 0.3693], ["N", 0.3333, 1.0, 0.3693], ["N", 0.1667, 0.1667, 0.3693], ["N", 0.3333, 0.5, 0.3693], ["N", 0.5, 0.8333, 0.3693], ["N", 0.5, 0.3333, 0.3693], ["N", 0.6667, 0.6667, 0.3693], ["N", 0.8333, 1.0, 0.3693], ["N", 0.6667, 0.1667, 0.3693], ["N", 0.8333, 0.5, 0.3693], ["N", 0.0, 0.8333, 0.3693], ["N", 1.0, 0.3333, 0.3693], ["H", 0.3333, 1.0, 0.3472], ["H", 0.1667, 0.1667, 0.3472], ["H", 0.3333, 0.5, 0.3472], ["H", 0.5, 0.8333, 0.3472], ["H", 0.6667, 0.6667, 0.3472], ["H", 0.6667, 0.1667, 0.3472], ["H", 0.8333, 0.5, 0.3472], ["H", 0.0, 0.8333, 0.3472], ["H", 1.0, 0.3333, 0.3472], ["Ga", 0.0025, 0.5001, 0.9972], ["Ga", 0.1771, 0.8375, 0.9986], ["Ga", 0.0003, 0.001, 0.9999], ["Ga", 0.1679, 0.3374, 0.0012], ["Ga", 0.3333, 0.6685, 0.0015], ["Ga", 0.3312, 0.1705, 0.0032], ["Ga", 0.4951, 0.4977, 0.9996], ["Ga", 0.6662, 0.833, 0.9995], ["Ga", 0.5048, 0.0092, 0.0012], ["Ga", 0.669, 0.3346, 0.0003], ["Ga", 0.8387, 0.6678, 0.9974], ["Ga", 0.8382, 0.1734, 0.999], ["N", 0.1656, 0.6666, 0.0134], ["N", 0.3354, 0.0043, 0.0149], ["N", 0.1624, 0.1688, 0.0153], ["N", 0.3339, 0.5024, 0.0148], ["N", 0.5009, 0.8365, 0.0136], ["N", 0.5029, 0.3375, 0.0145], ["N", 0.6689, 0.6651, 0.0121], ["N", 0.8325, 0.0013, 0.0132], ["N", 0.6733, 0.1716, 0.0147], ["N", 0.8378, 0.5036, 0.0126], ["N", 0.0038, 0.8337, 0.0123], ["N", 0.0026, 0.3376, 0.014], ["Ga", 0.1655, 0.6661, 0.0558], ["Ga", 0.3332, 0.9998, 0.0567], ["Ga", 0.1655, 0.1668, 0.057], ["Ga", 0.3335, 0.5, 0.0568], ["Ga", 0.5005, 0.8339, 0.0562], ["Ga", 0.5011, 0.3344, 0.0565], ["Ga", 0.6675, 0.6663, 0.0554], ["Ga", 0.8334, 0.0007, 0.0557], ["Ga", 0.6682, 0.1676, 0.0565], ["Ga", 0.8347, 0.501, 0.0554], ["Ga", 0.0005, 0.833, 0.0554], ["Ga", 0.0, 0.3341, 0.0561], ["N", 0.0, 0.5, 0.0702], ["N", 0.1667, 0.8333, 0.0702], ["N", 0.0, 0.0, 0.0702], ["N", 0.1667, 0.3333, 0.0702], ["N", 0.3333, 0.6667, 0.0702], ["N", 0.3333, 0.1667, 0.0702], ["N", 0.5, 0.5, 0.0702], ["N", 0.6667, 0.8333, 0.0702], ["N", 0.5, 0.0, 0.0702], ["N", 0.6667, 0.3333, 0.0702], ["N", 0.8333, 0.6667, 0.0702], ["N", 0.8333, 0.1667, 0.0702], ["Ga", 0.0, 0.5, 0.1126], ["Ga", 0.1667, 0.8333, 0.1126], ["Ga", 0.0, 0.0, 0.1126], ["Ga", 0.1667, 0.3333, 0.1126], ["Ga", 0.3333, 0.6667, 0.1126], ["Ga", 0.3333, 0.1667, 0.1126], ["Ga", 0.5, 0.5, 0.1126], ["Ga", 0.6667, 0.8333, 0.1126], ["Ga", 0.5, 0.0, 0.1126], ["Ga", 0.6667, 0.3333, 0.1126], ["Ga", 0.8333, 0.6667, 0.1126], ["Ga", 0.8333, 0.1667, 0.1126], ["N", 0.1667, 0.6667, 0.1265], ["N", 0.3333, 1.0, 0.1265], ["N", 0.1667, 0.1667, 0.1265], ["N", 0.3333, 0.5, 0.1265], ["N", 0.5, 0.8333, 0.1265], ["N", 0.5, 0.3333, 0.1265], ["N", 0.6667, 0.6667, 0.1265], ["N", 0.8333, 1.0, 0.1265], ["N", 0.6667, 0.1667, 0.1265], ["N", 0.8333, 0.5, 0.1265], ["N", 0.0, 0.8333, 0.1265], ["N", 1.0, 0.3333, 0.1265], ["Ga", 0.1667, 0.6667, 0.169], ["Ga", 0.3333, 1.0, 0.169], ["Ga", 0.1667, 0.1667, 0.169], ["Ga", 0.3333, 0.5, 0.169], ["Ga", 0.5, 0.8333, 0.169], ["Ga", 0.5, 0.3333, 0.169], ["Ga", 0.6667, 0.6667, 0.169], ["Ga", 0.8333, 1.0, 0.169], ["Ga", 0.6667, 0.1667, 0.169], ["Ga", 0.8333, 0.5, 0.169], ["Ga", 0.0, 0.8333, 0.169], ["Ga", 1.0, 0.3333, 0.169], ["N", 0.0, 0.5, 0.1828], ["N", 0.1667, 0.8333, 0.1828], ["N", 0.0, 0.0, 0.1828], ["N", 0.1667, 0.3333, 0.1828], ["N", 0.3333, 0.6667, 0.1828], ["N", 0.3333, 0.1667, 0.1828], ["N", 0.5, 0.5, 0.1828], ["N", 0.6667, 0.8333, 0.1828], ["N", 0.5, 0.0, 0.1828], ["N", 0.6667, 0.3333, 0.1828], ["N", 0.8333, 0.6667, 0.1828], ["N", 0.8333, 0.1667, 0.1828], ["Ga", 0.0, 0.5, 0.2253], ["Ga", 0.1667, 0.8333, 0.2253], ["Ga", 0.0, 0.0, 0.2253], ["Ga", 0.1667, 0.3333, 0.2253], ["Ga", 0.3333, 0.6667, 0.2253], ["Ga", 0.3333, 0.1667, 0.2253], ["Ga", 0.5, 0.5, 0.2253], ["Ga", 0.6667, 0.8333, 0.2253], ["Ga", 0.5, 0.0, 0.2253], ["Ga", 0.6667, 0.3333, 0.2253], ["Ga", 0.8333, 0.6667, 0.2253], ["Ga", 0.8333, 0.1667, 0.2253], ["N", 0.1667, 0.6667, 0.2392], ["N", 0.3333, 1.0, 0.2392], ["N", 0.1667, 0.1667, 0.2392], ["N", 0.3333, 0.5, 0.2392], ["N", 0.5, 0.8333, 0.2392], ["N", 0.5, 0.3333, 0.2392], ["N", 0.6667, 0.6667, 0.2392], ["N", 0.8333, 1.0, 0.2392], ["N", 0.6667, 0.1667, 0.2392], ["N", 0.8333, 0.5, 0.2392], ["N", 0.0, 0.8333, 0.2392], ["N", 1.0, 0.3333, 0.2392], ["H", 0.3333, 1.0, 0.2613], ["H", 0.1667, 0.1667, 0.2613], ["H", 0.3333, 0.5, 0.2613], ["H", 0.5, 0.8333, 0.2613], ["H", 0.6667, 0.6667, 0.2613], ["H", 0.6667, 0.1667, 0.2613], ["H", 0.8333, 0.5, 0.2613], ["H", 0.0, 0.8333, 0.2613], ["H", 1.0, 0.3333, 0.2613], ["O", 0.3367, 0.6548, 0.6483], ["O", 0.3611, 0.397, 0.8804], ["O", 0.8233, 0.1622, 0.6478], ["O", 0.7767, 0.613, 0.6937], ["O", 0.1166, 0.0999, 0.8597], ["Y", 0.4153, 0.389, 0.7298], ["O", 0.2342, 0.1082, 0.9158], ["Y", 0.2517, 0.497, 0.8584], ["O", 0.8857, 0.3386, 0.9051], ["O", 0.3949, 0.9175, 0.8428], ["O", 0.6295, 0.4709, 0.7547], ["O", 0.2883, 0.2721, 0.7674], ["O", 0.4205, 0.5549, 0.7642], ["Y", 0.3092, 0.0034, 0.7777], ["O", 0.1017, 0.9529, 0.761], ["O", 0.1831, 0.4845, 0.9109], ["Y", 0.6125, 0.8019, 0.8709], ["Y", 0.5857, 0.0865, 0.7427], ["Y", 0.47, 0.1902, 0.9363], ["O", 0.5078, 0.2032, 0.7794], ["O", 0.7077, 0.8478, 0.6506], ["O", 0.2728, 0.1034, 0.815], ["N", 0.0262, 0.184, 0.913], ["Y", 0.1946, 0.9387, 0.8498], ["O", 0.6636, 0.1647, 0.7022], ["Y", 0.9843, 0.304, 0.6763], ["O", 0.1829, 0.8254, 0.8071], ["Y", 0.0572, 0.8583, 0.9346], ["Ti", 0.8761, 0.7409, 0.8712], ["O", 0.6736, 0.6527, 0.8523], ["Ti", 0.2691, 0.209, 0.8813], ["O", 0.212, 0.7244, 0.7156], ["O", 0.6546, 0.343, 0.6481], ["N", 0.1402, 0.8117, 0.6606], ["O", 0.992, 0.4767, 0.9571], ["O", 0.8492, 0.668, 0.9546], ["Y", 0.8846, 0.8308, 0.6662], ["Ti", 0.6452, 0.4899, 0.6657], ["O", 0.9606, 0.817, 0.8372], ["O", 0.5592, 0.4142, 0.8136], ["O", 0.1976, 0.5759, 0.779], ["Y", 0.4994, 0.1718, 0.6784], ["N", 0.2975, 0.3985, 0.8167], ["Ti", 0.3283, 0.535, 0.9373], ["Y", 0.9167, 0.4573, 0.8456], ["O", 0.4443, 0.6965, 0.8331], ["O", 0.4311, 0.021, 0.9056], ["O", 0.3262, 0.6633, 0.9606], ["O", 0.7619, 0.2975, 0.7618], ["Y", 0.5937, 0.4183, 0.8651], ["O", 0.5281, 0.876, 0.7147], ["O", 0.0685, 0.3092, 0.7608], ["Y", 0.3368, 0.8111, 0.6761], ["Y", 0.8137, 0.0061, 0.9341], ["Y", 0.4411, 0.8701, 0.9329], ["O", 0.9779, 0.4442, 0.7079], ["O", 0.5125, 0.0364, 0.9622], ["Y", 0.6462, 0.6401, 0.9335], ["O", 0.764, 0.7443, 0.7818], ["O", 0.9943, 0.4725, 0.6474], ["O", 0.6996, 0.2972, 0.8536], ["Ti", 0.1474, 0.1723, 0.943], ["N", 0.0092, 0.009, 0.9587], ["O", 0.8678, 0.1912, 0.9592], ["N", 0.3285, 0.1614, 0.6496], ["O", 0.6632, 0.824, 0.9595], ["O", 0.4069, 0.1858, 0.8666], ["O", 0.0316, 0.3472, 0.8489], ["O", 0.2071, 0.8443, 0.9591], ["O", 0.4174, 0.8692, 0.7785], ["Y", 0.9726, 0.5953, 0.6788], ["O", 0.0547, 0.8206, 0.8887], ["Ti", 0.6728, 0.3769, 0.7812], ["O", 0.8575, 0.5075, 0.8012], ["O", 0.9022, 0.1166, 0.7055], ["Ti", 0.3663, 0.2818, 0.8038], ["Ti", 0.2357, 0.4279, 0.7809], ["O", 0.0258, 0.0324, 0.6473], ["Y", 0.9656, 0.7507, 0.7924], ["N", 0.1924, 0.3416, 0.6526], ["Ti", 0.3186, 0.7665, 0.8186], ["Y", 0.5744, 0.0815, 0.8683], ["Y", 0.7833, 0.6885, 0.7367], ["Ti", 0.0101, 0.34, 0.9304], ["O", 0.7981, 0.8128, 0.9], ["O", 0.5031, 0.9932, 0.6523], ["O", 0.7297, 0.0082, 0.8521], ["Y", 0.3701, 0.7126, 0.7433], ["O", 0.9617, 0.6676, 0.7462], ["O", 0.9409, 0.8845, 0.7119], ["O", 0.536, 0.3718, 0.6957], ["O", 0.1766, 0.3514, 0.9594], ["O", 0.8251, 0.6313, 0.6439], ["Y", 0.1393, 0.8784, 0.7195], ["Ti", 0.3564, 0.5121, 0.6649], ["Y", 0.6984, 0.0057, 0.6805], ["O", 0.3183, 0.1978, 0.9646], ["O", 0.3729, 0.0337, 0.7258], ["Y", 0.5701, 0.6198, 0.8058], ["O", 0.2138, 0.1876, 0.7069], ["N", 0.5146, 0.5241, 0.6482], ["Y", 0.8176, 0.4649, 0.9297], ["O", 0.6337, 0.9582, 0.9053], ["O", 0.3687, 0.5348, 0.7041], ["O", 0.6641, 0.3337, 0.9609], ["O", 0.1752, 0.6375, 0.8422], ["O", 0.8415, 0.5627, 0.8775], ["Ti", 0.1896, 0.1711, 0.6659], ["Y", 0.9456, 0.1439, 0.8656], ["Y", 0.0423, 0.113, 0.7381], ["O", 0.6086, 0.4284, 0.913], ["O", 0.4674, 0.6606, 0.9111], ["O", 0.4646, 0.5078, 0.9595], ["Y", 0.9822, 0.4642, 0.7535]]}, "structure_after_r2scan": {"lattice_angstrom": [[9.567, 5.524, 0.0], [-9.567, 5.524, 0.0], [0.0, 0.0, 46.113]], "sites_fractional": [["Ga", 0.0001, 0.4944, 0.6079], ["Ga", 0.1598, 0.8306, 0.6167], ["Ga", 0.0035, 0.0054, 0.6064], ["Ga", 0.1687, 0.3326, 0.6093], ["Ga", 0.3321, 0.6654, 0.607], ["Ga", 0.3346, 0.1648, 0.6088], ["Ga", 0.5016, 0.5005, 0.6069], ["Ga", 0.671, 0.8319, 0.6102], ["Ga", 0.4986, 0.9975, 0.6106], ["Ga", 0.6662, 0.3317, 0.6077], ["Ga", 0.8317, 0.6586, 0.6045], ["Ga", 0.8313, 0.1644, 0.6084], ["N", 0.1651, 0.6686, 0.5962], ["N", 0.329, 0.9923, 0.5968], ["N", 0.1704, 0.1693, 0.5938], ["N", 0.3328, 0.4994, 0.5941], ["N", 0.5033, 0.833, 0.5961], ["N", 0.5002, 0.3324, 0.5939], ["N", 0.6677, 0.6675, 0.5934], ["N", 0.8331, 0.9989, 0.5943], ["N", 0.6628, 0.1632, 0.5951], ["N", 0.834, 0.4927, 0.593], ["N", 0.001, 0.8334, 0.596], ["N", 0.0014, 0.3286, 0.5944], ["Ga", 0.1661, 0.6683, 0.5533], ["Ga", 0.332, 0.9977, 0.5538], ["Ga", 0.1678, 0.1679, 0.5519], ["Ga", 0.3327, 0.4994, 0.5519], ["Ga", 0.5013, 0.8342, 0.5529], ["Ga", 0.4997, 0.3328, 0.552], ["Ga", 0.6665, 0.6675, 0.5516], ["Ga", 0.833, 0.9997, 0.5522], ["Ga", 0.6657, 0.1659, 0.5526], ["Ga", 0.8333, 0.4981, 0.5513], ["Ga", 0.0022, 0.8341, 0.5529], ["Ga", 0.0005, 0.3325, 0.5523], ["N", 0.0, 0.5, 0.5382], ["N", 0.1667, 0.8333, 0.5382], ["N", 0.0, 0.0, 0.5382], ["N", 0.1667, 0.3333, 0.5382], ["N", 0.3333, 0.6667, 0.5382], ["N", 0.3333, 0.1667, 0.5382], ["N", 0.5, 0.5, 0.5382], ["N", 0.6667, 0.8333, 0.5382], ["N", 0.5, 0.0, 0.5382], ["N", 0.6667, 0.3333, 0.5382], ["N", 0.8333, 0.6667, 0.5382], ["N", 0.8333, 0.1667, 0.5382], ["Ga", 0.0, 0.5, 0.4958], ["Ga", 0.1667, 0.8333, 0.4958], ["Ga", 0.0, 0.0, 0.4958], ["Ga", 0.1667, 0.3333, 0.4958], ["Ga", 0.3333, 0.6667, 0.4958], ["Ga", 0.3333, 0.1667, 0.4958], ["Ga", 0.5, 0.5, 0.4958], ["Ga", 0.6667, 0.8333, 0.4958], ["Ga", 0.5, 0.0, 0.4958], ["Ga", 0.6667, 0.3333, 0.4958], ["Ga", 0.8333, 0.6667, 0.4958], ["Ga", 0.8333, 0.1667, 0.4958], ["N", 0.1667, 0.6667, 0.4819], ["N", 0.3333, 1.0, 0.4819], ["N", 0.1667, 0.1667, 0.4819], ["N", 0.3333, 0.5, 0.4819], ["N", 0.5, 0.8333, 0.4819], ["N", 0.5, 0.3333, 0.4819], ["N", 0.6667, 0.6667, 0.4819], ["N", 0.8333, 1.0, 0.4819], ["N", 0.6667, 0.1667, 0.4819], ["N", 0.8333, 0.5, 0.4819], ["N", 0.0, 0.8333, 0.4819], ["N", 1.0, 0.3333, 0.4819], ["Ga", 0.1667, 0.6667, 0.4395], ["Ga", 0.3333, 1.0, 0.4395], ["Ga", 0.1667, 0.1667, 0.4395], ["Ga", 0.3333, 0.5, 0.4395], ["Ga", 0.5, 0.8333, 0.4395], ["Ga", 0.5, 0.3333, 0.4395], ["Ga", 0.6667, 0.6667, 0.4395], ["Ga", 0.8333, 1.0, 0.4395], ["Ga", 0.6667, 0.1667, 0.4395], ["Ga", 0.8333, 0.5, 0.4395], ["Ga", 0.0, 0.8333, 0.4395], ["Ga", 1.0, 0.3333, 0.4395], ["N", 0.0, 0.5, 0.4256], ["N", 0.1667, 0.8333, 0.4256], ["N", 0.0, 0.0, 0.4256], ["N", 0.1667, 0.3333, 0.4256], ["N", 0.3333, 0.6667, 0.4256], ["N", 0.3333, 0.1667, 0.4256], ["N", 0.5, 0.5, 0.4256], ["N", 0.6667, 0.8333, 0.4256], ["N", 0.5, 0.0, 0.4256], ["N", 0.6667, 0.3333, 0.4256], ["N", 0.8333, 0.6667, 0.4256], ["N", 0.8333, 0.1667, 0.4256], ["Ga", 0.0, 0.5, 0.3832], ["Ga", 0.1667, 0.8333, 0.3832], ["Ga", 0.0, 0.0, 0.3832], ["Ga", 0.1667, 0.3333, 0.3832], ["Ga", 0.3333, 0.6667, 0.3832], ["Ga", 0.3333, 0.1667, 0.3832], ["Ga", 0.5, 0.5, 0.3832], ["Ga", 0.6667, 0.8333, 0.3832], ["Ga", 0.5, 0.0, 0.3832], ["Ga", 0.6667, 0.3333, 0.3832], ["Ga", 0.8333, 0.6667, 0.3832], ["Ga", 0.8333, 0.1667, 0.3832], ["N", 0.1667, 0.6667, 0.3693], ["N", 0.3333, 1.0, 0.3693], ["N", 0.1667, 0.1667, 0.3693], ["N", 0.3333, 0.5, 0.3693], ["N", 0.5, 0.8333, 0.3693], ["N", 0.5, 0.3333, 0.3693], ["N", 0.6667, 0.6667, 0.3693], ["N", 0.8333, 1.0, 0.3693], ["N", 0.6667, 0.1667, 0.3693], ["N", 0.8333, 0.5, 0.3693], ["N", 0.0, 0.8333, 0.3693], ["N", 1.0, 0.3333, 0.3693], ["H", 0.3333, 1.0, 0.3472], ["H", 0.1667, 0.1667, 0.3472], ["H", 0.3333, 0.5, 0.3472], ["H", 0.5, 0.8333, 0.3472], ["H", 0.6667, 0.6667, 0.3472], ["H", 0.6667, 0.1667, 0.3472], ["H", 0.8333, 0.5, 0.3472], ["H", 0.0, 0.8333, 0.3472], ["H", 1.0, 0.3333, 0.3472], ["Ga", 0.0006, 0.4993, 0.9973], ["Ga", 0.1753, 0.8368, 0.9986], ["Ga", 0.9989, 0.0006, 0.9998], ["Ga", 0.1665, 0.337, 0.0012], ["Ga", 0.3317, 0.6682, 0.0014], ["Ga", 0.3297, 0.1701, 0.0029], ["Ga", 0.4935, 0.4972, 0.9996], ["Ga", 0.6647, 0.8326, 0.9995], ["Ga", 0.5033, 0.0088, 0.0011], ["Ga", 0.6674, 0.3339, 0.0003], ["Ga", 0.8368, 0.6669, 0.9976], ["Ga", 0.8367, 0.1728, 0.9991], ["N", 0.1643, 0.666, 0.0134], ["N", 0.3341, 0.004, 0.0148], ["N", 0.1615, 0.1688, 0.0152], ["N", 0.3326, 0.5023, 0.0146], ["N", 0.4995, 0.8361, 0.0134], ["N", 0.5013, 0.337, 0.0144], ["N", 0.6673, 0.6646, 0.012], ["N", 0.8311, 0.0008, 0.0132], ["N", 0.6721, 0.1712, 0.0146], ["N", 0.8364, 0.5028, 0.0126], ["N", 0.0024, 0.8331, 0.0123], ["N", 0.0015, 0.3372, 0.014], ["Ga", 0.1653, 0.6661, 0.0558], ["Ga", 0.3331, 0.9999, 0.0566], ["Ga", 0.1653, 0.1669, 0.0569], ["Ga", 0.3333, 0.5, 0.0567], ["Ga", 0.5003, 0.834, 0.0561], ["Ga", 0.5009, 0.3344, 0.0565], ["Ga", 0.6673, 0.6661, 0.0554], ["Ga", 0.8331, 0.0006, 0.0557], ["Ga", 0.6679, 0.1675, 0.0564], ["Ga", 0.8344, 0.5009, 0.0554], ["Ga", 0.0004, 0.8329, 0.0554], ["Ga", 0.9999, 0.3341, 0.0561], ["N", 0.0, 0.5, 0.0702], ["N", 0.1667, 0.8333, 0.0702], ["N", 0.0, 0.0, 0.0702], ["N", 0.1667, 0.3333, 0.0702], ["N", 0.3333, 0.6667, 0.0702], ["N", 0.3333, 0.1667, 0.0702], ["N", 0.5, 0.5, 0.0702], ["N", 0.6667, 0.8333, 0.0702], ["N", 0.5, 0.0, 0.0702], ["N", 0.6667, 0.3333, 0.0702], ["N", 0.8333, 0.6667, 0.0702], ["N", 0.8333, 0.1667, 0.0702], ["Ga", 0.0, 0.5, 0.1126], ["Ga", 0.1667, 0.8333, 0.1126], ["Ga", 0.0, 0.0, 0.1126], ["Ga", 0.1667, 0.3333, 0.1126], ["Ga", 0.3333, 0.6667, 0.1126], ["Ga", 0.3333, 0.1667, 0.1126], ["Ga", 0.5, 0.5, 0.1126], ["Ga", 0.6667, 0.8333, 0.1126], ["Ga", 0.5, 0.0, 0.1126], ["Ga", 0.6667, 0.3333, 0.1126], ["Ga", 0.8333, 0.6667, 0.1126], ["Ga", 0.8333, 0.1667, 0.1126], ["N", 0.1667, 0.6667, 0.1265], ["N", 0.3333, 1.0, 0.1265], ["N", 0.1667, 0.1667, 0.1265], ["N", 0.3333, 0.5, 0.1265], ["N", 0.5, 0.8333, 0.1265], ["N", 0.5, 0.3333, 0.1265], ["N", 0.6667, 0.6667, 0.1265], ["N", 0.8333, 1.0, 0.1265], ["N", 0.6667, 0.1667, 0.1265], ["N", 0.8333, 0.5, 0.1265], ["N", 0.0, 0.8333, 0.1265], ["N", 1.0, 0.3333, 0.1265], ["Ga", 0.1667, 0.6667, 0.169], ["Ga", 0.3333, 1.0, 0.169], ["Ga", 0.1667, 0.1667, 0.169], ["Ga", 0.3333, 0.5, 0.169], ["Ga", 0.5, 0.8333, 0.169], ["Ga", 0.5, 0.3333, 0.169], ["Ga", 0.6667, 0.6667, 0.169], ["Ga", 0.8333, 1.0, 0.169], ["Ga", 0.6667, 0.1667, 0.169], ["Ga", 0.8333, 0.5, 0.169], ["Ga", 0.0, 0.8333, 0.169], ["Ga", 1.0, 0.3333, 0.169], ["N", 0.0, 0.5, 0.1828], ["N", 0.1667, 0.8333, 0.1828], ["N", 0.0, 0.0, 0.1828], ["N", 0.1667, 0.3333, 0.1828], ["N", 0.3333, 0.6667, 0.1828], ["N", 0.3333, 0.1667, 0.1828], ["N", 0.5, 0.5, 0.1828], ["N", 0.6667, 0.8333, 0.1828], ["N", 0.5, 0.0, 0.1828], ["N", 0.6667, 0.3333, 0.1828], ["N", 0.8333, 0.6667, 0.1828], ["N", 0.8333, 0.1667, 0.1828], ["Ga", 0.0, 0.5, 0.2253], ["Ga", 0.1667, 0.8333, 0.2253], ["Ga", 0.0, 0.0, 0.2253], ["Ga", 0.1667, 0.3333, 0.2253], ["Ga", 0.3333, 0.6667, 0.2253], ["Ga", 0.3333, 0.1667, 0.2253], ["Ga", 0.5, 0.5, 0.2253], ["Ga", 0.6667, 0.8333, 0.2253], ["Ga", 0.5, 0.0, 0.2253], ["Ga", 0.6667, 0.3333, 0.2253], ["Ga", 0.8333, 0.6667, 0.2253], ["Ga", 0.8333, 0.1667, 0.2253], ["N", 0.1667, 0.6667, 0.2392], ["N", 0.3333, 1.0, 0.2392], ["N", 0.1667, 0.1667, 0.2392], ["N", 0.3333, 0.5, 0.2392], ["N", 0.5, 0.8333, 0.2392], ["N", 0.5, 0.3333, 0.2392], ["N", 0.6667, 0.6667, 0.2392], ["N", 0.8333, 1.0, 0.2392], ["N", 0.6667, 0.1667, 0.2392], ["N", 0.8333, 0.5, 0.2392], ["N", 0.0, 0.8333, 0.2392], ["N", 1.0, 0.3333, 0.2392], ["H", 0.3333, 1.0, 0.2613], ["H", 0.1667, 0.1667, 0.2613], ["H", 0.3333, 0.5, 0.2613], ["H", 0.5, 0.8333, 0.2613], ["H", 0.6667, 0.6667, 0.2613], ["H", 0.6667, 0.1667, 0.2613], ["H", 0.8333, 0.5, 0.2613], ["H", 0.0, 0.8333, 0.2613], ["H", 1.0, 0.3333, 0.2613], ["O", 0.3332, 0.652, 0.6482], ["O", 0.3559, 0.3945, 0.8797], ["O", 0.8186, 0.1584, 0.6477], ["O", 0.772, 0.611, 0.6936], ["O", 0.1101, 0.0976, 0.8597], ["Y", 0.4082, 0.3826, 0.7297], ["O", 0.229, 0.1052, 0.9157], ["Y", 0.2424, 0.4922, 0.8585], ["O", 0.8801, 0.336, 0.9054], ["O", 0.3887, 0.9144, 0.8432], ["O", 0.6232, 0.462, 0.7546], ["O", 0.2852, 0.2657, 0.7677], ["O", 0.4127, 0.5477, 0.7638], ["Y", 0.3022, 0.9992, 0.7781], ["O", 0.0944, 0.9452, 0.7615], ["O", 0.1786, 0.4818, 0.9109], ["Y", 0.606, 0.7979, 0.8708], ["Y", 0.5774, 0.0774, 0.7431], ["Y", 0.4664, 0.1885, 0.9362], ["O", 0.5049, 0.1914, 0.7791], ["O", 0.704, 0.845, 0.6503], ["O", 0.2639, 0.0967, 0.8152], ["N", 0.0238, 0.1829, 0.913], ["Y", 0.1884, 0.9352, 0.8504], ["O", 0.6555, 0.1575, 0.7026], ["Y", 0.9787, 0.2988, 0.6764], ["O", 0.1764, 0.8207, 0.8074], ["Y", 0.0513, 0.8544, 0.9347], ["Ti", 0.8692, 0.7369, 0.8711], ["O", 0.6658, 0.6475, 0.8518], ["Ti", 0.2624, 0.206, 0.8814], ["O", 0.2033, 0.7134, 0.7151], ["O", 0.6509, 0.3398, 0.6482], ["N", 0.1363, 0.8069, 0.6599], ["O", 0.9883, 0.4753, 0.9571], ["O", 0.8443, 0.6657, 0.9548], ["Y", 0.8783, 0.8269, 0.6667], ["Ti", 0.6405, 0.4859, 0.6659], ["O", 0.955, 0.8132, 0.8372], ["O", 0.5465, 0.4064, 0.8135], ["O", 0.1864, 0.5653, 0.7775], ["Y", 0.4937, 0.1679, 0.6788], ["N", 0.282, 0.3916, 0.8164], ["Ti", 0.3237, 0.5337, 0.9373], ["Y", 0.9086, 0.4523, 0.846], ["O", 0.4369, 0.6916, 0.8331], ["O", 0.4242, 0.0165, 0.9055], ["O", 0.3233, 0.6631, 0.9605], ["O", 0.7563, 0.29, 0.7619], ["Y", 0.5862, 0.4141, 0.8652], ["O", 0.5204, 0.8695, 0.7147], ["O", 0.0633, 0.3008, 0.7589], ["Y", 0.3313, 0.807, 0.6762], ["Y", 0.8092, 0.0045, 0.9341], ["Y", 0.4379, 0.868, 0.9329], ["O", 0.967, 0.4374, 0.7073], ["O", 0.5091, 0.0349, 0.9621], ["Y", 0.6413, 0.6382, 0.9336], ["O", 0.7564, 0.7368, 0.7818], ["O", 0.9926, 0.4685, 0.6471], ["O", 0.6921, 0.2933, 0.8537], ["Ti", 0.1439, 0.1702, 0.943], ["N", 0.0049, 0.0067, 0.9586], ["O", 0.8629, 0.1883, 0.9592], ["N", 0.3261, 0.1621, 0.6495], ["O", 0.6598, 0.8227, 0.9594], ["O", 0.3989, 0.1815, 0.8665], ["O", 0.0226, 0.3421, 0.8493], ["O", 0.2018, 0.8427, 0.9591], ["O", 0.4062, 0.8606, 0.7784], ["Y", 0.9676, 0.5906, 0.6778], ["O", 0.047, 0.8174, 0.8887], ["Ti", 0.6651, 0.3671, 0.7814], ["O", 0.8475, 0.5014, 0.8017], ["O", 0.8959, 0.1064, 0.7045], ["Ti", 0.3534, 0.2768, 0.8049], ["Ti", 0.2264, 0.4203, 0.7798], ["O", 0.0223, 0.0273, 0.6472], ["Y", 0.9582, 0.7432, 0.7929], ["N", 0.187, 0.3375, 0.6521], ["Ti", 0.312, 0.7638, 0.8191], ["Y", 0.5693, 0.0777, 0.8685], ["Y", 0.7767, 0.679, 0.737], ["Ti", 0.0053, 0.3382, 0.9306], ["O", 0.7903, 0.8091, 0.8997], ["O", 0.4981, 0.9902, 0.6521], ["O", 0.7224, 0.0042, 0.8518], ["Y", 0.3615, 0.7047, 0.7431], ["O", 0.956, 0.6604, 0.7466], ["O", 0.9368, 0.8775, 0.7124], ["O", 0.5324, 0.3682, 0.6959], ["O", 0.1726, 0.349, 0.9594], ["O", 0.8192, 0.6283, 0.6438], ["Y", 0.1306, 0.8656, 0.7205], ["Ti", 0.351, 0.5078, 0.6647], ["Y", 0.691, 0.0014, 0.6802], ["O", 0.3159, 0.1966, 0.9644], ["O", 0.3637, 0.0244, 0.7255], ["Y", 0.5622, 0.6136, 0.8058], ["O", 0.2094, 0.1873, 0.7066], ["N", 0.5097, 0.5196, 0.648], ["Y", 0.8126, 0.4629, 0.9299], ["O", 0.6296, 0.957, 0.9049], ["O", 0.3607, 0.5278, 0.7039], ["O", 0.6604, 0.3326, 0.9609], ["O", 0.1673, 0.6327, 0.8422], ["O", 0.8335, 0.5586, 0.8776], ["Ti", 0.1845, 0.1673, 0.6656], ["Y", 0.9378, 0.1389, 0.8656], ["Y", 0.0349, 0.1022, 0.7372], ["O", 0.6022, 0.4241, 0.9129], ["O", 0.4628, 0.6592, 0.9111], ["O", 0.4608, 0.5067, 0.9594], ["Y", 0.9733, 0.4558, 0.7527]]}, "definitions": "The barrier for holes is the channel's valence edge less the insulator's, and that for electrons is the insulator's conduction edge less the channel's. By our own rule, the glass's valence edge passes over one filled level for every 20 anions, which in oxides usually puts it 0.2 to 0.7 eV under the highest, and with nitrogen can put it further. Its conduction edge passes over up to as many empty levels that are spread over fewer than ten atoms.", "run_times": ["r²SCAN and HSE06 on the channel's crystal (4 atoms): 11 s on 16 vCPUs (Intel Xeon).", "melt, quench and vibrations of the glass with PET-MAD, 6 runs (103 atoms): 1,602 to 2,187 s each on 4 vCPUs (AMD EPYC).", "r²SCAN relaxation of the glass in the DFT code, 6 runs (103 atoms): 245 to 1,110 s each on 16 vCPUs (AMD EPYC, Intel Xeon).", "levels of the glass in the DFT code, once with HSE06 and twice with dielectric-dependent PBE0, 6 runs (103 atoms): 384 to 641 s each on 16 vCPUs (Intel Xeon).", "melt and quench of the insulator on the channel with PET-MAD, 10 runs (282 atoms): 990 to 2,743 s each on 16 vCPUs (AMD EPYC).", "r²SCAN relaxation of the stack in the DFT code, 10 runs (372 atoms): 400 to 1,207 s each on 16 vCPUs (AMD EPYC, Intel Xeon)."]}